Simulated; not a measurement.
{"formula": "Tl3ErBi2Se6", "space_group": "C2/m", "property": "Bader charges", "method": {"name": "r²SCAN+rVV10, with Bader's analysis of the density", "program": "our DFT code", "known_error": "In our tests on ten compounds of lanthanides with 4f in the core, our DFT code's charge on the lanthanide was 0.03 to 0.08 e higher than VASP's, and no other element's differed by more."}, "notes": ["A Bader charge is not an oxidation state: in a salt it's usually smaller, and in an alloy it also counts how the atoms share the space.", "Our own script averages the atoms' charges, and gives any maximum of the density on a bond between two like atoms of a non-metal or metalloid to those atoms.", "The values leave out spin–orbit coupling.", "The remaining notes are on the crystal's structure and ground state.", "Er is calculated as trivalent, with its 4f electrons held in the core, so their moment and levels are left out. Its PAW file is pslibrary's, regenerated with an added f projector that was set by agreement with VASP.", "Without spin–orbit coupling, the gap in r²SCAN+rVV10 of a compound of Pb, Bi or Po can be far wider than the real one, as it is in PbTe and Bi₂Te₃.", "With spin–orbit coupling a gap in r²SCAN+rVV10 is usually too narrow, so it needn't be nearer the real one than the gap without.", "The ground state's values with spin–orbit coupling are our DFT code's without it, plus the changes that VASP finds in r²SCAN, since our DFT code can't add it with our PAW files that hold 4f electrons in the core."], "caution": "The crystal's structure or ground state is in some doubt; see the notes after the results.", "values": {"mean_charges_e": {"Tl": 0.56, "Er": 1.88, "Bi": 1.16, "Se": -0.98}, "mean_basin_volumes_Å3": {"Tl": 30.4, "Er": 16.0, "Bi": 23.7, "Se": 32.3}}, "structure": {"cell": {"a": 7.278, "b": 12.61, "c": 7.968, "beta": 107.71}, "sites": [["Tl", "2a", 0, 0, 0], ["Tl", "4g", 0, 0.3319, 0], ["Er", "2d", 0, 0.5, 0.5], ["Bi", "4h", 0, 0.1663, 0.5], ["Se", "4i", 0.2475, 0, 0.7128], ["Se", "8j", 0.232, 0.3382, 0.712]], "relaxed_in": "r²SCAN+rVV10", "starting_structure": "a calculated one from the Alexandria database"}, "ground_state": {"method": "r²SCAN+rVV10", "program": "our DFT code", "energy_above_hull_meV_per_atom": 3, "magnetic_order_without_4f_moments": "none"}, "notes_on_the_results": {"notes": ["The remaining notes are on the crystal's structure and ground state.", "The ground state's band edges weren't searched for again with spin–orbit coupling, so its gap with that may be too wide."]}, "run_times": {"this_property": ["Our DFT code, r²SCAN+rVV10 single point with Bader charges (12 atoms, 5×5×5 k-mesh): 34 s on 16 vCPUs (Intel Xeon)."]}}